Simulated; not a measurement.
{"formula": "TaNb2V", "space_group": "P4/mmm", "property": "Bader charges", "method": {"name": "r²SCAN, with Bader's analysis of the density", "program": "our DFT code", "known_error": "In our tests on over 100 crystals, our DFT code's and VASP's mean charges of an element differed by 0.01 e in the median, and by about 0.3 e at most, in perchlorates, where our DFT code's match a calculation with all the electrons."}, "notes": ["A Bader charge is not an oxidation state: in a salt it's usually smaller, and in an alloy it also counts how the atoms share the space.", "Our own script averages the atoms' charges, and gives any maximum of the density on a bond between two like atoms of a non-metal or metalloid to those atoms.", "Electrons between the atoms, as in an electride, count as an atom's unless the density has a maximum there.", "The values leave out spin–orbit coupling.", "The remaining notes are on the crystal's structure and ground state.", "r²SCAN can give a metal moments that are too large, or that the real one lacks, and can choose the wrong order."], "values": {"mean_charges_e": {"Ta": -0.16, "Nb": 0.0, "V": 0.16}, "mean_basin_volumes_Å3": {"Ta": 18.8, "Nb": 18.0, "V": 14.1}}, "structure": {"cell": {"a": 3.273, "c": 6.424}, "sites": [["Ta", "1a", 0, 0, 0], ["Nb", "2h", 0.5, 0.5, 0.258], ["V", "1b", 0, 0, 0.5]], "relaxed_in": "r²SCAN", "starting_structure": "a calculated one from the Alexandria database"}, "ground_state": {"method": "r²SCAN", "program": "our DFT code", "energy_above_hull_meV_per_atom": 79, "magnetic_order": "antiferromagnetic"}, "run_times": {"this_property": ["Our DFT code, r²SCAN single point with Bader charges (8 atoms, 800 k-points, spin-polarised): 45 s on 4 vCPUs (AMD EPYC)."]}}